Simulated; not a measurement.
{"formula": "La4PSe2S", "space_group": "P2/m", "property": "relaxed structure and formation energy", "method": {"name": "r²SCAN+rVV10", "program": "dft"}, "notes": ["A learned potential took the relaxation's first steps, and DFT finished it. No distortion of lower symmetry was looked for, except any that an order of spins or orbitals brings, so the crystal may be unstable against one.", "The hull is built from a list of measured and predicted phases of these elements, in the same method. Most of those were relaxed by a learned potential and then loosely by DFT, which in a few left the potential's cell as it was.", "The states at the Fermi level are averaged over about 0.1 eV.", "A label such as La1 counts that element's sites, in the structure's order.", "The formation energy is relative to double hcp La, black P (measured enthalpies usually start from red P or else from white P, which lies higher), trigonal Se and orthorhombic S₈.", "Our list of phases has no other structure of this formula, so none was compared."], "structure": {"cell": {"a": 7.333, "b": 4.24, "c": 7.436, "beta": 109.32}, "sites": [["La", "2m", 0.2528, 0, 0.7665], ["La", "2n", 0.2424, 0.5, 0.2332], ["P", "1a", 0, 0, 0], ["Se", "1f", 0, 0.5, 0.5], ["Se", "1g", 0.5, 0, 0.5], ["S", "1e", 0.5, 0.5, 0]], "relaxed_in": "r²SCAN+rVV10", "before_relaxation": {"source": "a calculated one from the Alexandria database", "space_group": "P2/m", "cell": {"a": 7.353, "b": 4.245, "c": 7.458, "beta": 109.12}, "sites": [["La", "2m", 0.2533, 0, 0.7674], ["La", "2n", 0.2418, 0.5, 0.2322], ["P", "1a", 0, 0, 0], ["Se", "1f", 0, 0.5, 0.5], ["Se", "1g", 0.5, 0, 0.5], ["S", "1e", 0.5, 0.5, 0]]}}, "values": {"formation_energy_eV_per_atom": -2.256, "energy_above_hull_meV_per_atom": 1, "cohesive_energy_eV_per_atom": 5.87, "band_gap_eV": 0.0, "states_at_fermi_level_per_eV_per_atom": 0.46, "unenhanced_sommerfeld_coefficient_mJ_per_K2_per_mol_of_atoms": 1.08, "density_g_per_cm3": 5.91, "volume_Å3_per_atom": 27.27, "magnetic_order": "none", "dimensions_of_bonding": 3, "is_polar": false, "nearest_neighbours_Å": {"La–P": 2.93, "La–S": 2.95, "La–Se": 3.07}, "neighbours": {"La1": "1 P at 2.93 Å, 2 S at 2.95 Å and 3 Se (2 at 3.07 and 1 at 3.10 Å) [LaPS₂Se₃ octahedron]", "La2": "2 P at 2.94 Å, 1 S at 2.96 Å and 3 Se (1 at 3.07 and 2 at 3.09 Å) [LaP₂SSe₃ octahedron]", "P": "6 La (2 at 2.93 and 4 at 2.94 Å)", "Se1": "6 La at 3.07 Å", "Se2": "6 La (4 at 3.09 and 2 at 3.10 Å)", "S": "6 La (4 at 2.95 and 2 at 2.96 Å)"}, "lowest_mixture_of_other_formulas": [{"formula": "La3PSe2", "space_group": "C2/m", "share_of_atoms": 0.75, "formation_energy_eV_per_atom": -2.187, "structure_is_by_analogy": true}, {"formula": "LaS", "space_group": "Fm-3m", "share_of_atoms": 0.25, "formation_energy_eV_per_atom": -2.466, "structure_is_from": "the Materials Project"}], "energy_above_that_mixture_meV_per_atom": 1}, "notes_on_the_results": {"notes": ["Through its 1 P, 3 Se and 2 S, La1 shares edges with 12 La, and corners with 6 La (La–P/S/Se–La 180°). Through its 2 P, 3 Se and 1 S, La2 shares edges with 12 La, and corners with 6 La (La–P/S/Se–La 180°).", "The relaxed crystal is itself among the listed phases, one from Alexandria.", "No lower state came from starting with parallel spins."], "on_the_method": {"known_error": "On compounds with a large volume per atom in our tests, it missed measured formation enthalpies by 0.06 eV per atom and volumes by 1.7% on average. Its competing phases and elements may have used any of our builds. Put on one zero, their energies agreed within 0.13 meV per atom in nine of ten, but about one magnetic run in fifty ended in another state."}}, "run_times": {"relaxation_and_ground_state": ["The learned potential PET-MAD, first guess at the structure, which DFT may not use (8 atoms): 11 s on 4 vCPUs (AMD EPYC).", "r²SCAN+rVV10 single point, 2 runs (8 atoms): 8 s (48 k-points, spin-polarised) and 11 s (144 k-points, light settings) on 4 vCPUs (AMD EPYC).", "r²SCAN+rVV10 single point, 3 runs (8 atoms): from 6 s (144 k-points, spin-polarised, light settings) to 10 s (384 k-points) on 16 vCPUs (AMD EPYC), summing to 24 s.", "r²SCAN+rVV10 relaxation (8 atoms, 168 k-points, 5 steps): 12 s on 16 vCPUs (AMD EPYC).", "r²SCAN+rVV10 single point with band energies (8 atoms, 224 k-points, bands at 299 k-points): 16 s on 16 vCPUs (AMD EPYC).", "Together these used 16 vCPU-minutes."]}}